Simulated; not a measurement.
{"formula": "Pd4Sb", "space_group": "Cmmm", "property": "Bader charges", "method": {"name": "r²SCAN, with Bader's analysis of the density", "program": "our DFT code", "known_error": "In our tests on over 100 crystals, our DFT code's and VASP's mean charges of an element differed by 0.01 e in the median, and by about 0.3 e at most, in perchlorates, where our DFT code's match a calculation with all the electrons."}, "notes": ["A Bader charge is not an oxidation state: in a salt it's usually smaller, and in an alloy it also counts how the atoms share the space.", "Our own script averages the atoms' charges, and gives any maximum of the density on a bond between two like atoms of a non-metal or metalloid to those atoms.", "Electrons between the atoms, as in an electride, count as an atom's unless the density has a maximum there.", "The values leave out spin–orbit coupling."], "structure": {"cell": {"a": 4.058, "b": 10.774, "c": 3.99}, "sites": [["Pd", "4i", 0, 0.3429, 0], ["Pd", "4j", 0, 0.1577, 0.5], ["Sb", "2a", 0, 0, 0]], "relaxed_in": "r²SCAN", "starting_structure": "a calculated one from the Alexandria database"}, "values": {"mean_charges_e": {"Pd": -0.18, "Sb": 0.73}, "mean_basin_volumes_Å3": {"Pd": 17.4, "Sb": 17.7}}, "ground_state": {"method": "r²SCAN", "program": "our DFT code", "energy_above_hull_meV_per_atom": 71, "magnetic_order": "none"}, "notes_on_the_results": {"notes": ["The remaining notes are on the crystal's structure and ground state.", "Another structure of this formula, one built by analogy with a form of LiPd₃Sb, in space group P-1, lies 64 meV per atom below the crystal."]}, "run_times": {"this_property": ["Our DFT code, r²SCAN single point with Bader charges (5 atoms, 972 k-points): 24 s on 4 vCPUs (Intel Xeon)."]}}